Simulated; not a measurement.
{"formula": "Rb2TlAgBr4", "space_group": "Cmcm", "property": "Bader charges", "method": {"name": "r²SCAN+rVV10, with Bader's analysis of the density", "program": "our DFT code", "known_error": "In our tests on over 100 crystals, our DFT code's and VASP's mean charges of an element differed by 0.01 e in the median, and by about 0.3 e at most, in perchlorates, where our DFT code's match a calculation with all the electrons."}, "notes": ["Sites are numbered by element in the order of the structure's list, and are given only where an element's atoms differ by 0.05 e or more.", "A Bader charge is not an oxidation state: in a salt it's usually smaller, and in an alloy it also counts how the atoms share the space.", "Our own script averages the atoms' charges, and gives any maximum of the density on a bond between two like atoms of a non-metal or metalloid to those atoms.", "The values leave out spin–orbit coupling.", "The remaining notes are on the crystal's structure and ground state.", "r²SCAN+rVV10 puts Cu's and Ag's filled d levels too high, so such a compound's gap is typically 1 to 2 eV too narrow, and can close.", "With spin–orbit coupling a gap in r²SCAN+rVV10 is usually too narrow, so it needn't be nearer the real one than the gap without."], "values": {"mean_charges_e": {"Rb": 0.83, "Tl": 0.72, "Ag": 0.44, "Br": -0.7}, "charges_of_unlike_sites_e": {"Br1": -0.82, "Br2": -0.62, "Br3": -0.69}, "mean_basin_volumes_Å3": {"Rb": 28.1, "Tl": 34.9, "Ag": 24.2, "Br": 42.2}}, "structure": {"cell": {"a": 4.638, "b": 14.641, "c": 16.831}, "sites": [["Rb", "8f", 0, 0.3605, 0.0597], ["Tl", "4c", 0, 0.1115, 0.25], ["Ag", "4c", 0, 0.8382, 0.25], ["Br", "4a", 0, 0, 0], ["Br", "4c", 0, 0.4358, 0.25], ["Br", "8f", 0, 0.2889, 0.6332]], "relaxed_in": "r²SCAN+rVV10", "starting_structure": "a calculated one from the Alexandria database"}, "ground_state": {"method": "r²SCAN+rVV10", "program": "our DFT code", "energy_above_hull_meV_per_atom": 63, "magnetic_order": "none"}, "run_times": {"this_property": ["Our DFT code, r²SCAN+rVV10 single point with Bader charges (16 atoms, 80 k-points): 24 s on 16 vCPUs (Intel Xeon)."]}}